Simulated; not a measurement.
{"formula": "Pd2PtAg5", "space_group": "Pbam", "property": "Bader charges", "method": {"name": "r²SCAN, with Bader's analysis of the density", "program": "our DFT code", "known_error": "In our tests on over 100 crystals, our DFT code's and VASP's mean charges of an element differed by 0.01 e in the median, and by about 0.3 e at most, in perchlorates, where our DFT code's match a calculation with all the electrons."}, "notes": ["A Bader charge is not an oxidation state: in a salt it's usually smaller, and in an alloy it also counts how the atoms share the space.", "Our own script averages the atoms' charges, and gives any maximum of the density on a bond between two like atoms of a non-metal or metalloid to those atoms.", "Electrons between the atoms, as in an electride, count as an atom's unless the density has a maximum there.", "The values leave out spin–orbit coupling."], "structure": {"cell": {"a": 5.673, "b": 11.345, "c": 4.055}, "sites": [["Pd", "4g", 0.2492, 0.1234, 0], ["Pt", "2b", 0, 0, 0.5], ["Ag", "2d", 0, 0.5, 0.5], ["Ag", "4g", 0.2523, 0.3756, 0], ["Ag", "4h", -0.0035, 0.7518, 0.5]], "relaxed_in": "r²SCAN", "starting_structure": "a calculated one from the Alexandria database"}, "values": {"mean_charges_e": {"Pd": -0.14, "Pt": -0.38, "Ag": 0.13}, "mean_basin_volumes_Å3": {"Pd": 16.6, "Pt": 18.7, "Ag": 15.7}}, "ground_state": {"method": "r²SCAN", "program": "our DFT code", "energy_above_hull_meV_per_atom": 26, "magnetic_order": "none"}, "run_times": {"this_property": ["Our DFT code, r²SCAN single point with Bader charges (16 atoms, 324 k-points): 34 s on 16 vCPUs (Intel Xeon)."]}}